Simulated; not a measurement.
{"formula": "Ca4Al3Sn", "space_group": "Pmm2", "property": "optical response and colour of a metal", "method": {"name": "r²SCAN", "program": "dft", "known_error": "In our tests on 21 metals, its reflectance near 633 nm missed the measured one by 4 percentage points in the median, but by 19 to 28 in copper, TiN and AuAl₂, and in an earlier test by 38 in VN."}, "notes": ["The spectrum is that of independent particles, without local fields or spin–orbit coupling. The free electrons' damping isn't calculated, but taken as 0.1 eV. The transitions between bands are smeared by 0.1 eV, and their lifetimes, which would smooth peaks and dips, are left out.", "A reflectance is a flat surface's at normal incidence, and the colour is that of its mirror reflection in daylight. They and ε are means over polarisations. The film is free-standing and has that mean ε, and the sunlight is AM1.5G. The sphere is far smaller than the wavelength, and a value for a range is a mean over photon energy.", "The lowest plasmon is taken as the first energy at which ε₁ rises through zero with an ε₂ under 2, or under 5 if that zero is sharp. The strongest peak of energy loss can lie far higher. Over 8 eV ε₁ often grazes zero, so the plasmon can be many eV wide, and another zero could have counted. Its energy hasn't been tested against measurement."], "values": {"unscreened_plasma_energy_of_free_electrons_eV": 2.96, "least_unscreened_plasma_energy_over_polarisations_eV": 1.85, "polarisation_of_plasmon_and_onset": "along b", "lowest_plasmon_eV": 11.6, "interband_onset_eV": null, "reflectance_percent": {"450 nm": 43, "550 nm": 44, "633 nm": 55, "650 nm": 55}, "permittivity_at_633_nm": {"ε1": -3.4, "ε2": 17}, "interband_ε2": {"0.5 eV": 17, "0.75 eV": 14, "1 eV": 21, "1.25 eV": 24, "1.5 eV": 16, "2 eV": 16, "3 eV": 9.1, "5 eV": 5.9}, "plasmonic_quality_−ε1/ε2_at_633_nm": 0.2, "colour_CIELAB": {"L*": 74, "a*": 7, "b*": 4, "C*": 9}, "sunlight_absorbed_by_an_opaque_piece_percent": 50, "daylight_through_a_10_nm_film_percent": 36, "width_of_hyperbolic_range_eV": 0.12, "absorption_of_a_small_sphere_in_water_um2_per_um3": {"400 to 700 nm": 22, "700 to 1350 nm": 7.0}, "mean_interband_ε2_from_800_to_2500_nm": 19}, "structure": {"cell": {"a": 4.411, "b": 4.605, "c": 11.445}, "sites": [["Ca", "1a", 0, 0, 0], ["Ca", "1b", 0, 0.5, 0.5021], ["Ca", "1c", 0.5, 0, 0.2856], ["Ca", "1d", 0.5, 0.5, 0.7814], ["Al", "1a", 0, 0, 0.7046], ["Al", "1b", 0, 0.5, 0.2145], ["Al", "1c", 0.5, 0, 0.5802], ["Sn", "1d", 0.5, 0.5, 0.0691]], "relaxed_in": "r²SCAN", "starting_structure": "a guess, made by putting other elements into a known structure and scaling its cell"}, "ground_state": {"method": "r²SCAN", "program": "dft", "energy_above_hull_meV_per_atom": 97, "magnetic_order": "none"}, "notes_on_the_results": {"notes": ["The free electrons' plasma energy is 2.96 eV (2.9 along a, 3.8 along b and 1.8 along c). The plasmon is given for light polarised along b, where the crystal conducts best. That polarisation's ε₁ first rises through zero at 1.44 eV, but with an ε₂ of 9.7 that is too damped to count as a plasmon. The lowest zero that is sharp, or has little loss, is the plasmon at 11.60 eV.", "Up to 8 eV, the mean ε₂ of the transitions between bands has a local peak of 25 at 1.2 eV. For light polarised along b, the ε₂ of the transitions between bands is already over 1 at 0.3 eV, the lowest energy that is looked at, so no onset is given. A clear window, in which it stays under 1 just above the plasmon, is looked for only where the plasmon lies under 5 eV.", "At 633 nm, by axis, ε is −6.4 + 16i along a, −2.1 + 10i along b and −1.7 + 26i along c. Depending on the polarisation, it reflects 59% along a, 48% along b and 59% along c, a contrast of 12 points by the unrounded values.", "The absorption of a small sphere of it in water has no strong, clear peak between 0.5 and 5 eV, but rises to 81 μm² per μm³ by 5 eV. The sphere's plasmon needs ε₁ near −3.5 and a small ε₂.", "From 0.63 eV to 0.75 eV the crystal is hyperbolic: ε₁ is negative for one polarisation and positive for another, and in both larger in size than ε₂. The loss matters least at 0.68 eV, where ε is 18 + 15i along a, −22 + 15i along b and 6.9 + 17i along c. Its lower end is set by the positive ε₁, and just beyond it ε is 12 + 13i along a. Its upper end is set by the negative ε₁, and just beyond it ε is −12 + 13i along b."]}, "run_times": {"this_property": ["r²SCAN single point with independent-particle optics (8 atoms, 240 k-points, 60-point k-mesh for the optics, 117 bands, k·p interpolation between the k-points): 74 s on 4 vCPUs (AMD EPYC)."]}}